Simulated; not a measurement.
{"formula": "MgNi7B3", "space_group": "I4_1/amd", "property": "orbital make-up of the electronic states", "method": {"name": "r²SCAN, with Löwdin's projections of the states", "program": "our DFT code", "known_error": "In our tests on 61 crystals, our DFT code and VASP agreed within 0.05 eV on a centre and 1 point on a share nine times in ten, but another choice of orbitals often changes a share by 10 to 60% of itself, and typically moves a centre by 0.1 eV, or by 0.3 for an early metal's d and 0.7 for a metal's p."}, "notes": ["Our DFT code projects the states on free atoms' orbitals, made orthogonal by Löwdin's method, and our own script averages over energy, so counts and shares are approximate.", "A shell's centre is the mean energy of the middle 80% of its filled states, over all its element's atoms, and its marks are the means around their 10% and 90% points. Its count includes its share of the bonds, so a formally empty shell has one too.", "Energies are from the Fermi level, and states are counted down to −12 eV, or −17 for B 2p. A shell may have gaps between its marks, so its centre is a mean and needn't be a level. Weight in a distant band can pull a mark far out, and the centre too.", "Densities of states are of both spins, and are converged to about 5%, except beside narrow peaks and in dips. Those at the Fermi level are averaged over about 0.1 eV, so beside a steep edge they take in its tail.", "The rest of the states lies in shells that aren't named, such as most elements' outer s, or in no orbital, as between the atoms. Most metals' empty p shells aren't projected on, so their neighbours' counts and shares take in part of that weight."], "structure": {"origin_choice": 2, "cell": {"a": 7.407, "c": 15.341}, "sites": [["Mg", "8e", 0, 0.25, 0.1612], ["Ni", "8c", 0, 0, 0], ["Ni", "16g", 0.1899, 0.4399, 0.875], ["Ni", "16h", 0, 0.0382, 0.726], ["Ni", "16h", 0, 0.0853, 0.4313], ["B", "8e", 0, 0.25, 0.8159], ["B", "16f", 0.2904, 0, 0]], "relaxed_in": "r²SCAN", "starting_structure": "a calculated one from the Open Quantum Materials Database"}, "values": {"filled_shells": {"Ni 3d": {"electrons_per_atom": 8.8, "centre_eV": -2.25, "lower_mark_eV": -4.4, "upper_mark_eV": -0.7}, "B 2p": {"electrons_per_atom": 2.8, "centre_eV": -4.85, "lower_mark_eV": -7.5, "upper_mark_eV": -2.0}}, "states_at_the_fermi_level_per_eV_per_atom": 0.51, "mean_states_per_eV_per_atom_in_ranges_from_the_fermi_level": {"−1.5 to 0 eV": 1.37, "−0.3 to 0 eV": 0.57, "0 to 0.3 eV": 0.46, "0 to 1.5 eV": 0.34}, "shares_at_the_fermi_level_percent": {"Ni 3d": 72, "B 2p": 16, "the rest": 12}, "states_at_the_fermi_level_per_eV_per_atom_of_its_element": {"Ni 3d": 0.58, "B 2p": 0.3}}, "ground_state": {"method": "r²SCAN", "program": "our DFT code", "energy_above_hull_meV_per_atom": 0, "magnetic_order": "none"}, "notes_on_the_results": {"notes": ["Within 1.5 eV of the Fermi level the density of states, per eV and atom and averaged over about 0.1 eV, is highest (2.22) at −1.45 eV. It stays above half of that from −2.28 to −0.58 eV, which reaches beyond those 1.5 eV. Within 1.5 eV of the Fermi level it is lowest (0.17) at the upper end of that range."]}, "run_times": {"this_property": ["Our DFT code, r²SCAN single point with density of states (44 atoms, 6×6×6 k-mesh, 10×10×10 k-mesh for the density of states): 2.8 min on 16 vCPUs (AMD EPYC)."]}}